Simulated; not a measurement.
{"formula": "SrLaVO4", "space_group": "Cc", "property": "electric field gradients and quadrupole couplings", "method": {"name": "r²SCAN+U (U = 1 eV on V)", "program": "dft", "known_error": "In our tests on 74 crystals, none a known magnet or with a U, 83 quadrupole couplings lay typically 10% from the measured ones, but small ones can be far off, and in four salts with nearly degenerate d orbitals Fe's Mössbauer splittings were mostly 1.6 to 3 times too large."}, "notes": ["The gradients are for atoms at rest. Vzz is the tensor's principal value of largest size. A coupling is the size of eQVzz/h, for the isotope's tabulated quadrupole moment Q (Stone, IAEA, INDC(NDS)-0833, 2021). A site's number counts its element's sites in the structure's order.", "The gradients are those of the magnetic state, whose order, uneven filling of the orbitals or slight distortion can give a site a gradient or an asymmetry that the structure's symmetry forbids. Where it makes a site's atoms differ, the largest is given. An NQR line leaves out the hyperfine field of that order, which would split it.", "The remaining notes are on the crystal's structure and ground state.", "In our tests on oxides, the gap in r²SCAN with a U missed measured ones by 0.5 eV on average, and was about as often too wide as too narrow.", "r²SCAN+U can choose the wrong magnetic order, or give one to a crystal that really has none.", "With a U, an order of the d orbitals can distort a crystal far more than it really does."], "caution": "Some of these results are doubtful; see the notes after them.", "structure": {"cell": {"a": 5.475, "b": 12.601, "c": 5.513, "beta": 90.89}, "sites": [["Sr", "4a", 0, 0.1049, 0], ["La", "4a", 0.0151, 0.39, 0.0158], ["V", "4a", 0.0008, 0.2491, 0.5035], ["O", "4a", 0.0077, 0.4231, 0.4748], ["O", "4a", 0.2508, 0.2523, 0.7536], ["O", "4a", 0.2547, 0.2388, 0.2572], ["O", "4a", 0.4797, 0.4132, 0.0217]], "relaxed_in": "r²SCAN+U (U = 1 eV on V)", "starting_structure": "a calculated one from the Materials Project"}, "values": {"sites": {"Sr": {"Vzz_1e21_V_per_m2": -5.58, "asymmetry": 0.27, "isotope": "87Sr", "quadrupole_coupling_size_MHz": 41.2, "highest_NQR_line_MHz": 6.82}, "La": {"Vzz_1e21_V_per_m2": -12.5, "asymmetry": 0.2, "isotope": "139La", "quadrupole_coupling_size_MHz": 62.2, "highest_NQR_line_MHz": 13.3}, "V": {"Vzz_1e21_V_per_m2": -5.66, "asymmetry": 0.55, "Vzz_axis": "at 89° to its shortest bond (to O)", "isotope": "51V", "quadrupole_coupling_size_MHz": 7.12, "highest_NQR_line_MHz": 1.48}, "O1": {"Vzz_1e21_V_per_m2": -0.7, "asymmetry": 0.91, "isotope": "17O", "quadrupole_coupling_size_MHz": 0.43, "highest_NQR_line_MHz": 0.116}, "O2": {"Vzz_1e21_V_per_m2": -1.63, "asymmetry": 0.31, "isotope": "17O", "quadrupole_coupling_size_MHz": 1.01, "highest_NQR_line_MHz": 0.297}, "O3": {"Vzz_1e21_V_per_m2": -2.6, "asymmetry": 0.68, "isotope": "17O", "quadrupole_coupling_size_MHz": 1.61, "highest_NQR_line_MHz": 0.449}, "O4": {"Vzz_1e21_V_per_m2": -1.05, "asymmetry": 0.33, "isotope": "17O", "quadrupole_coupling_size_MHz": 0.648, "highest_NQR_line_MHz": 0.19}}}, "ground_state": {"method": "r²SCAN+U", "program": "dft", "energy_above_hull_meV_per_atom": 0, "magnetic_order": "antiferromagnetic"}, "notes_on_the_results": {"notes": ["By Löwdin's projections, V's d orbitals hold 3.34 electrons, and dxy + dx²−y² − (dxz + dyz)/2 − dz² is −0.46, with z along the axis of Vzz. These counts move charge from anions to cations, so they compare only between sites with like neighbours, and to about 0.03 electron. A positive imbalance makes Vzz more positive, but uneven p orbitals, which aren't counted, often outweigh it.", "Where the asymmetry is near 1, Vzz's sign and axis say little.", "The remaining notes are on the crystal's structure and ground state.", "The crystal's relaxation began in space group Cmcm with 14 atoms in the primitive cell, and didn't keep that symmetry.", "Against the structure on which the magnetic orders were first compared, the lowest one's relaxation strains the crystal by up to 1.3% and shifts atoms by up to 0.13 Å.", "The electrons with a U may settle in several states, and this is the lowest that a search found in this cell."]}, "run_times": {"this_property": ["r²SCAN+U single point with electric field gradients (28 atoms, 150 k-points, spin-polarised): 93 s on 16 vCPUs (AMD EPYC).", "r²SCAN+U single point (28 atoms, 150 k-points, spin-polarised): 2.2 min on 16 vCPUs (AMD EPYC).", "Together these used 59 vCPU-minutes."]}}